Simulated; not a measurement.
{"formula": "C8H20N2O9", "space_group": "C2/c", "property": "band gap", "method": {"name": "HSE06, without phonons or spin–orbit coupling, but for the values that name the coupling", "program": "dft", "known_error": "In our tests on crystals of molecules or rare-gas atoms, HSE06's gap was 2 to 4.6 eV narrower than our G₀W₀'s and 3.8 narrower than one measured band gap, though 0.3 above one edge of absorption."}, "notes": ["Coordinates of k are in the reciprocal axes of the conventional cell."], "structure": {"cell": {"a": 17.53, "b": 5.638, "c": 14.059, "beta": 102.13}, "sites": [["C", "8f", 0.08, 0.0141, 0.0838], ["C", "8f", 0.0862, 0.2369, 0.5416], ["C", "8f", 0.179, 0.3281, 0.8478], ["C", "8f", 0.2282, 0.1064, 0.8709], ["H", "8f", 0.0286, 0.263, 0.2144], ["H", "8f", 0.0604, 0.4197, 0.8165], ["H", "8f", 0.0762, 0.4319, 0.0697], ["H", "8f", 0.0807, 0.1537, 0.7755], ["H", "8f", 0.0837, 0.1931, 0.8963], ["H", "8f", 0.1871, 0.4119, 0.7806], ["H", "8f", 0.1916, 0.4586, 0.9061], ["H", "8f", 0.213, -0.0235, 0.8123], ["H", "8f", 0.2184, 0.0233, 0.9375], ["H", "8f", 0.2101, 0.3499, 0.1194], ["O", "4e", 0, 0.3687, 0.25], ["O", "8f", 0.0764, 0.0338, 0.1711], ["O", "8f", 0.0744, 0.4052, 0.6016], ["O", "8f", 0.0795, 0.1826, 0.0249], ["O", "8f", 0.1007, 0.2664, 0.4617], ["N", "8f", 0.0948, 0.2685, 0.8337]], "relaxed_in": "r²SCAN+rVV10", "starting_structure": "a measured one from the Crystallography Open Database"}, "values": {"band_gap_eV": 5.19, "gap_type": "indirect", "valence_top_at": "zone-boundary point k = (0.5, 0.5, 0)", "conduction_bottom_at": "zone-boundary point k = (1, 0, 0)", "least_direct_gap_eV": 5.33, "least_direct_gap_at": "zone-boundary point k = (0.5, 0.5, 0)", "band_gap_with_spin_orbit_eV": 5.2}, "ground_state": {"method": "r²SCAN+rVV10", "program": "dft", "energy_above_hull_meV_per_atom": 104, "band_gap_eV": 3.84, "magnetic_order": "none"}, "notes_on_the_results": {"notes": ["The gap with spin–orbit coupling is HSE06's, plus the 0.01 eV that the coupling adds to the gap in r²SCAN on this structure."]}, "run_times": {"this_property": ["HSE06 single point with band energies (78 atoms, 12 k-points, bands at 4 k-points): 22 s on 32 vCPUs (AMD EPYC).", "r²SCAN single point, 2 runs (78 atoms): 9 s (16 k-points) and 12 s (81 k-points) on 16 vCPUs.", "r²SCAN single point with band energies, 2 runs (78 atoms, 16 k-points): 17 s (bands at 53 k-points) and 30 s (bands at 40 k-points) on 16 vCPUs.", "r²SCAN+SOC single point with band energies (78 atoms, 16 k-points, with a search for the band edges over many further k-points): 22 s on 16 vCPUs (AMD EPYC).", "Together these used 36 vCPU-minutes.", "Of these, the runs added for a study of the band edges with spin–orbit coupling (methods run: r²SCAN, r²SCAN+SOC) used 24 vCPU-minutes.", "A calculation may also rest on runs that weren't added for it."]}}